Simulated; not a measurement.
{"formula": "LaAgZn", "space_group": "Imm2", "property": "orbital make-up of the electronic states", "method": {"name": "r²SCAN, with Löwdin's projections of the states", "program": "our DFT code", "known_error": "In our tests on 61 crystals, our DFT code and VASP agreed within 0.05 eV on a centre and 1 point on a share nine times in ten, but another choice of orbitals often changes a share by 10 to 60% of itself, and typically moves a centre by 0.1 eV, or by 0.3 for an early metal's d and 0.7 for a metal's p."}, "notes": ["Our DFT code projects the states on free atoms' orbitals, made orthogonal by Löwdin's method, and our own script averages over energy, so counts and shares are approximate.", "A shell's centre is the mean energy of the middle 80% of its filled states, over all its element's atoms, and its marks are the means around their 10% and 90% points. Its count includes its share of the bonds, so a formally empty shell has one too.", "In our tests against measurement (in arXiv:1505.05245 and arXiv:2007.11150), r²SCAN put the d states of Zn and Cd 1.6 to 3.2 eV too high.", "Energies are from the Fermi level, and states are counted down to −12 eV, or −17 for La 5d and Zn 3d. A shell may have gaps between its marks, so its centre is a mean and needn't be a level. Weight in a distant band can pull a mark far out, and the centre too.", "Densities of states are of both spins, and are converged to about 5%, except beside narrow peaks and in dips. Those at the Fermi level are averaged over about 0.1 eV, so beside a steep edge they take in its tail.", "The rest of the states lies in shells that aren't named, such as most elements' outer s, or in no orbital, as between the atoms. Most metals' empty p shells aren't projected on, so their neighbours' counts and shares take in part of that weight.", "The d shell of La is wide enough to take in part of the neighbours' states, so its weight in the filled states and at the Fermi level can be too high.", "The f shell of La is empty in the free atom, so its count is mixed in from other states, and its weight in the filled states and at the Fermi level depends much on the projection."], "caution": "The crystal's structure or ground state is in some doubt; see the notes after the results.", "structure": {"cell": {"a": 4.729, "b": 7.4, "c": 7.979}, "sites": [["La", "2a", 0, 0, 0], ["La", "2b", 0, 0.5, 0.0676], ["Ag", "4d", 0, 0.2099, 0.3701], ["Zn", "4d", 0, 0.3071, 0.7029]], "relaxed_in": "r²SCAN", "starting_structure": "a guess, made by putting other elements into another crystal's structure, and relaxing or resizing it with learned potentials"}, "values": {"filled_shells": {"La 5d": {"electrons_per_atom": 2.6, "centre_eV": -1.9, "lower_mark_eV": -5.5, "upper_mark_eV": -0.2}, "La 4f": {"electrons_per_atom": 0.2, "centre_eV": -1.36, "lower_mark_eV": -5.4, "upper_mark_eV": -0.1}, "Ag 4d": {"electrons_per_atom": 9.7, "centre_eV": -5.17, "lower_mark_eV": -5.8, "upper_mark_eV": -4.6}, "Zn 3d": {"electrons_per_atom": 9.9, "centre_eV": -7.28, "lower_mark_eV": -7.4, "upper_mark_eV": -7.0}}, "states_at_the_fermi_level_per_eV_per_atom": 0.6, "mean_states_per_eV_per_atom_in_ranges_from_the_fermi_level": {"−1.5 to 0 eV": 0.53, "−0.3 to 0 eV": 0.73, "0 to 0.3 eV": 0.89, "0 to 1.5 eV": 0.77}, "shares_at_the_fermi_level_percent": {"La 5d": 57, "La 4f": 7, "Ag 4d": 2, "the rest": 33}, "states_at_the_fermi_level_per_eV_per_atom_of_its_element": {"La 5d": 1.03, "La 4f": 0.13, "Ag 4d": 0.041, "Zn 3d": 0.007}}, "ground_state": {"method": "r²SCAN", "program": "our DFT code", "energy_above_hull_meV_per_atom": 0, "magnetic_order": "none"}, "notes_on_the_results": {"notes": ["Within 1.5 eV of the Fermi level the density of states, per eV and atom and averaged over about 0.1 eV, is highest (1.14) at +0.80 eV. It stays above half of that from −0.78 to +1.13 eV. Within 1.5 eV of the Fermi level it is lowest (0.26) at −1.35 eV.", "The remaining notes are on the crystal's structure and ground state.", "Learned potentials relaxed some other structures of this formula and put them higher, and DFT didn't calculate them, so one may still be lower."]}, "run_times": {"this_property": ["Our DFT code, r²SCAN single point with density of states (6 atoms, 9×9×9 k-mesh, 16×16×16 k-mesh for the density of states): 56 s on 16 vCPUs (AMD EPYC)."]}}